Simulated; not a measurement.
{"formula": "Sc3Rh2PdSn3", "space_group": "P-62m", "property": "electric field gradients and quadrupole couplings", "method": {"name": "r²SCAN", "program": "our DFT code", "known_error": "In our tests on 74 crystals, 83 quadrupole couplings of various elements lay typically 10% from the measured ones, and within 25% four times in five, though small ones can be far off."}, "notes": ["The gradients are for atoms at rest. Vzz is the tensor's principal value of largest size. A coupling is the size of eQVzz/h, for the isotope's tabulated quadrupole moment Q (Stone, IAEA, INDC(NDS)-0833, 2021).", "Spin–orbit coupling is left out, which can move the gradients at and beside Sn. In our tests it moved some heavy elements' by next to nothing, and Bi's in Bi₂Se₃ by over half.", "The gradient at Pd is what is left of large parts that cancel. In our repeats of gradients over 0.3 × 10²¹ V/m² that passed our other checks, our DFT code's and VASP's sizes differed by over a quarter at 3 of 36 sites of Pd and 12 of 55 of Pt."], "caution": "Some of these results are doubtful; see the notes after them.", "structure": {"cell": {"a": 7.578, "c": 3.407}, "sites": [["Sc", "3f", 0.3927, 0, 0], ["Rh", "2d", "1/3", "2/3", 0.5], ["Pd", "1a", 0, 0, 0], ["Sn", "3g", 0.7186, 0, 0.5]], "relaxed_in": "r²SCAN", "starting_structure": "a calculated one from the Open Quantum Materials Database"}, "values": {"sites": {"Sc": {"Vzz_1e21_V_per_m2": 2.03, "asymmetry": 0.29, "Vzz_axis": "at right angles to c (towards a neighbouring Pd)", "isotope": "45Sc", "quadrupole_coupling_size_MHz": 10.8, "highest_NQR_line_MHz": 2.3}, "Rh": {"Vzz_1e21_V_per_m2": 13.7, "asymmetry": 0.0}, "Pd": {"Vzz_1e21_V_per_m2": 8.13, "asymmetry": 0.0, "isotope": "105Pd", "quadrupole_coupling_size_MHz": 130, "highest_NQR_line_MHz": 38.9}, "Sn": {"Vzz_1e21_V_per_m2": 14.7, "asymmetry": 0.91}}}, "ground_state": {"method": "r²SCAN", "program": "our DFT code", "energy_above_hull_meV_per_atom": 17, "magnetic_order": "none"}, "notes_on_the_results": {"notes": ["At Rh, Pd and Sn, a coarser mesh of k-points may change the gradient by up to a quarter, or by 0.04 × 10²¹ V/m² where it is small.", "Where the asymmetry is near 1, Vzz's sign and axis say little."]}, "run_times": {"this_property": ["Our DFT code, r²SCAN single point with electric field gradients (9 atoms, 2,904 k-points): 18 s on 16 vCPUs (AMD EPYC).", "Our DFT code, r²SCAN single point with electric field gradients (9 atoms, 1,539 k-points): 40 s on 4 vCPUs (AMD EPYC).", "Together these used 7.5 vCPU-minutes."]}}